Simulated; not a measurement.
{"formula": "ZrTi3Sb2", "space_group": "Pmc2_1", "property": "orbital make-up of the electronic states", "method": {"name": "r²SCAN, with Löwdin's projections of the states", "program": "our DFT code", "known_error": "In our tests on 61 crystals, our DFT code and VASP agreed within 0.05 eV on a centre and 1 point on a share nine times in ten, but another choice of orbitals often changes a share by 10 to 60% of itself, and typically moves a centre by 0.1 eV, or by 0.3 for an early metal's d and 0.7 for a metal's p."}, "notes": ["Our DFT code projects the states on free atoms' orbitals, made orthogonal by Löwdin's method, and our own script averages over energy, so counts and shares are approximate.", "A shell's centre is the mean energy of the middle 80% of its filled states, over all its element's atoms, and its marks are the means around their 10% and 90% points. Its count includes its share of the bonds, so a formally empty shell has one too.", "Energies are from the Fermi level, and states are counted down to −17 eV. A shell may have gaps between its marks, so its centre is a mean and needn't be a level. Weight in a distant band can pull a mark far out, and the centre too.", "Densities of states are of both spins, and are converged to about 5%, except beside narrow peaks and in dips. Those at the Fermi level are averaged over about 0.1 eV, so beside a steep edge they take in its tail.", "The rest of the states lies in shells that aren't named, such as most elements' outer s, or in no orbital, as between the atoms. Most metals' empty p shells aren't projected on, so their neighbours' counts and shares take in part of that weight.", "These states are calculated without spin–orbit coupling, which would split Sb 5p.", "The remaining notes are on the crystal's structure and ground state.", "r²SCAN can give a metal moments that are too large, or that the real one lacks, and can choose the wrong order."], "caution": "The crystal's structure or ground state is in some doubt; see the notes after the results.", "values": {"filled_shells": {"Zr 4d": {"electrons_per_atom": 3.4, "centre_eV": -2.13, "lower_mark_eV": -5.9, "upper_mark_eV": -0.5}, "Ti 3d": {"electrons_per_atom": 3.0, "centre_eV": -1.52, "lower_mark_eV": -4.3, "upper_mark_eV": -0.4}, "Sb 5s": {"electrons_per_atom": 1.5, "centre_eV": -10.53, "lower_mark_eV": -11.4, "upper_mark_eV": -8.0}, "Sb 5p": {"electrons_per_atom": 3.7, "centre_eV": -3.96, "lower_mark_eV": -5.7, "upper_mark_eV": -2.0}}, "states_at_the_fermi_level_per_eV_per_atom": 0.49, "mean_states_per_eV_per_atom_in_ranges_from_the_fermi_level": {"−1.5 to 0 eV": 0.9, "−0.3 to 0 eV": 0.57, "0 to 0.3 eV": 0.53, "0 to 1.5 eV": 1.01}, "shares_at_the_fermi_level_percent": {"Ti 3d": 65, "Zr 4d": 20, "Sb 5p": 6, "Sb 5s": 1, "the rest": 7}, "states_at_the_fermi_level_per_eV_per_atom_of_its_element": {"Zr 4d": 0.6, "Ti 3d": 0.64, "Sb 5s": 0.015, "Sb 5p": 0.091}}, "structure": {"cell": {"a": 4.55, "b": 8.73, "c": 5.883}, "sites": [["Zr", "2a", 0, 0.0433, 0], ["Ti", "2a", 0, 0.2983, 0.478], ["Ti", "2b", 0.5, 0.211, 0.7605], ["Ti", "2b", 0.5, 0.4613, 0.2426], ["Sb", "2a", 0, 0.3806, 0.9491], ["Sb", "2b", 0.5, 0.1318, 0.2965]], "relaxed_in": "r²SCAN", "starting_structure": "a calculated one from the Alexandria database"}, "ground_state": {"method": "r²SCAN", "program": "our DFT code", "energy_above_hull_meV_per_atom": 109, "magnetic_order": "antiferromagnetic"}, "notes_on_the_results": {"notes": ["Within 1.5 eV of the Fermi level the density of states, per eV and atom and averaged over about 0.1 eV, is highest (1.53) at +1.45 eV. Within 1.5 eV of the Fermi level it is lowest (0.46) at +0.10 eV.", "The remaining notes are on the crystal's structure and ground state.", "Started from a learned potential's guess instead, DFT relaxes the crystal into another form, with space group Pmc2_1 and 19.81 Å³ per atom, which is 81 meV per atom lower, and which the energy above the hull doesn't count."]}, "run_times": {"this_property": ["Our DFT code, r²SCAN single point with density of states (12 atoms, 192 k-points, 1,320-point k-mesh for the density of states, spin-polarised): 2.4 min on 16 vCPUs (AMD EPYC)."]}}